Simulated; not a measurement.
{"formula": "As", "space_group": "Pm-3m", "property": "optical response and colour of a metal", "method": {"name": "r²SCAN", "program": "dft", "known_error": "In our tests on 21 metals, its reflectance near 633 nm missed the measured one by 4 percentage points in the median, but by 19 to 28 in copper, TiN and AuAl₂, and in an earlier test by 38 in VN."}, "notes": ["The spectrum is that of independent particles, without local fields or spin–orbit coupling. The free electrons' damping isn't calculated, but taken as 0.1 eV. The transitions between bands are smeared by 0.1 eV, and their lifetimes, which would smooth peaks and dips, are left out.", "A reflectance is a flat surface's at normal incidence, and the colour is that of its mirror reflection in daylight. They and ε are means over polarisations. The film is free-standing and has that mean ε, and the sunlight is AM1.5G. The sphere is far smaller than the wavelength, and a value for a range is a mean over photon energy.", "The lowest plasmon is taken as the first energy at which ε₁ rises through zero with an ε₂ under 2, or under 5 if that zero is sharp. The strongest peak of energy loss can lie far higher."], "values": {"unscreened_plasma_energy_of_free_electrons_eV": 12.45, "lowest_plasmon_eV": 6.33, "interband_onset_eV": null, "reflectance_percent": {"450 nm": 94, "550 nm": 94, "633 nm": 93, "650 nm": 93}, "permittivity_at_633_nm": {"ε1": -56, "ε2": 16}, "interband_ε2": {"0.5 eV": 13, "0.75 eV": 55, "1 eV": 15, "1.25 eV": 63, "1.5 eV": 48, "2 eV": 12, "3 eV": 2.9, "5 eV": 0.47}, "plasmonic_quality_−ε1/ε2_at_633_nm": 3.6, "colour_CIELAB": {"L*": 97, "a*": 0, "b*": 0, "C*": 0}, "sunlight_absorbed_by_an_opaque_piece_percent": 7, "daylight_through_a_10_nm_film_percent": 10, "absorption_of_a_small_sphere_in_water_um2_per_um3": {"400 to 700 nm": 1.9, "700 to 1350 nm": 0.75}, "mean_interband_ε2_from_800_to_2500_nm": 42}, "structure": {"cell": {"a": 2.706}, "sites": [["As", "1a", 0, 0, 0]], "relaxed_in": "r²SCAN", "starting_structure": "a calculated one from the Open Quantum Materials Database"}, "ground_state": {"method": "r²SCAN", "program": "dft", "energy_above_hull_meV_per_atom": 166, "magnetic_order": "none"}, "notes_on_the_results": {"notes": ["With the transitions between bands, the lowest plasmon lies at 6.33 eV, where the mean ε₁ rises through zero and ε₂, with the free electrons' part, is 0.43.", "Up to 8 eV, the mean ε₂ of the transitions between bands has local peaks of 61 at 0.7 eV, 78 at 1.4 eV and 9.8 at 7.5 eV. It is already over 1 at 0.3 eV, the lowest energy that is looked at, so no onset is given. But it falls under 1 higher up. Counting only energies below 5 eV, it stays there longest from 4.07 eV, and that stretch ends at 6.76 eV. A clear window, in which it stays under 1 just above the plasmon, is looked for only where the plasmon lies under 5 eV.", "Between 0.5 and 5 eV, a small sphere of it in water absorbs with its most prominent peak at 1.24 eV, where its cross-section for each volume is 1.2 μm² per μm³ and ε is −55 + 68i. By 5 eV that cross-section has risen further, to 87. The sphere's plasmon needs ε₁ near −3.5 and a small ε₂.", "The remaining notes are on the crystal's structure and ground state.", "The crystal lies 166 meV per atom above another structure of this formula, one from the Materials Project in space group R-3m, whose strongest bonds, judged by their lengths, form layers."]}, "run_times": {"this_property": ["r²SCAN single point with independent-particle optics (1 atom, 2,916 k-points, 7 empty bands): 8 s on 4 vCPUs (AMD EPYC)."]}}